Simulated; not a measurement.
{"formula": "Rb2Au2Sn", "space_group": "C2/c", "property": "Mössbauer parameters", "of": {"nucleus": "197Au"}, "method": {"name": "r²SCAN", "program": "our DFT code", "known_error": "Those of linear gold(I) were 11 to 38% too small, and those of square-planar gold(III) up to 1.9 mm/s off, most of all where the measured one is near zero."}, "notes": ["Spin–orbit coupling is left out, which can move the gradients at and beside Au and Sn. In our tests it moved some heavy elements' by next to nothing, and Bi's in Bi₂Se₃ by over half.", "The line was fitted to shifts from −1.47 to +2.45 mm/s, so one outside that range may be further off."], "caution": "The crystal's structure or ground state is in some doubt; see the notes after the results.", "values": {"sites": {"Au": {"isomer_shift_mm_per_s": null, "quadrupole_splitting_mm_per_s": 3.26, "Vzz_1e21_V_per_m2": 30.2, "asymmetry": 0.32, "Vzz_axis": "at 88° to its shortest bond (to Sn)"}}}, "structure": {"cell": {"a": 11.243, "b": 7.143, "c": 8.069, "beta": 99.99}, "sites": [["Rb", "8f", 0.1442, 0.1229, 0.126], ["Au", "8f", 0.1391, 0.3514, 0.4993], ["Sn", "4e", 0, 0.5745, 0.25]], "relaxed_in": "r²SCAN", "starting_structure": "a calculated one from the Alexandria database"}, "ground_state": {"method": "r²SCAN", "program": "our DFT code", "energy_above_hull_meV_per_atom": 76, "magnetic_order": "none"}, "repeats": [{"of": "a Mössbauer calculation", "report": ["Where the record gives no value, any figure that this repeat has for it isn't a value either.", "Mössbauer parameters of ¹⁹⁷Au, by VASP in r²SCAN, for the crystal at rest and without moments. Every atom is held where it was in our DFT code's calculation of the quadrupole splitting.", "Au: quadrupole splitting +3.48 mm/s, from Vzz = +32.3 at 88° to its shortest bond (to Sn) and η = 0.32.", "The isomer shift isn't repeated, since VASP gives no density at a nucleus.", "Vzz is in 10²¹ V/m², and the splitting is for Q = +547 mb.", "Spin–orbit coupling is left out, which can move the gradients at and beside Au and Sn.", "The number of sites follows from the structure, which the repeat holds, so it isn't checked.", "In our repeats of about 150 crystals, VASP's gradients of over 10²¹ V/m² at Os to Hg differed in size from those of our DFT code by a median 19%, and were the larger four times in five."]}], "notes_on_the_results": {"notes": ["The parameters are for atoms at rest. Velocities are for the γ ray of 77.3 keV. The splitting has the sign of eQVzz, for the ground level's tabulated quadrupole moment Q of +547 mb (Stone, IAEA, INDC(NDS)-0833, 2021).", "At Au the isomer shift comes out as +5.10 mm/s.", "By Löwdin's projections in our DFT code, Au's d orbitals hold 9.80 electrons, and dxy + dx²−y² − (dxz + dyz)/2 − dz² is −0.07, with z along the axis of Vzz. These counts move charge from anions to cations, so they compare only between sites with like neighbours, and to about 0.03 electron. A positive imbalance makes Vzz more positive, but uneven p orbitals, which aren't counted, often outweigh it.", "The isomer shift is against a source in Pt, from the density at the nucleus by a straight line that is fitted to the measured shifts of 12 sites. It misses those by nearly a fifth of their range, so the shift isn't given as a value.", "The remaining notes are on the crystal's structure and ground state.", "The crystal lies 76 meV per atom above another structure of this formula, one from our own calculations in space group Cc."]}, "run_times": {"this_property": ["Our DFT code, r²SCAN single point with electric field gradients (10 atoms, 1,296 k-points): 83 s on 16 vCPUs (Intel Xeon).", "Our DFT code, r²SCAN single point with electric field gradients on a coarser k-mesh as a check (10 atoms, 594 k-points): 81 s on 4 vCPUs (Intel Xeon).", "Our DFT code, r²SCAN single point (10 atoms, 288 k-points): 28 s on 16 vCPUs (Intel Xeon).", "Together these used 35 vCPU-minutes."]}}